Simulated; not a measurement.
{"formula": "InAlP2", "space_group": "I-42d", "property": "relaxed structure and ground state", "method": {"name": "r²SCANh", "program": "dft", "in_general": "The crystal is relaxed with density functional theory in a plane-wave PAW code, using r²SCANh, a hybrid of r²SCAN with a tenth of exact exchange, with spin. DFT starts from a learned potential's guess (PET-MAD or PET-OMat) where that lies near the starting structure, and from the starting structure too where the guess goes far. A few collinear magnetic orders are tried wherever a moment survives, and the relaxation keeps the starting symmetry unless such an order lowers it. All this is at 0 K, for perfectly ordered crystals, without zero-point energy, spin–orbit coupling, a Hubbard U or long-range dispersion forces. Here r²SCAN relaxes each crystal first and searches its magnetic orders. r²SCANh then relaxes it again on a coarser k-mesh, and its energy is corrected to the usual mesh by the change that r²SCAN shows between the two. That leaves an error of about 2 meV per atom in an insulator, and up to 20 in a metal. Where both functionals give a crystal no moments and a gap of over 0.15 eV, and r²SCAN shows that the coarser mesh displaces its structure, that is corrected in the same way.", "caveats": ["The real crystal is zinc blende with In and Al at random. This is an ordered model of it, of the chalcopyrite type."]}, "values": {"volume_Å3_per_atom": 22.78, "density_g_per_cm3": 3.71, "formation_energy_eV_per_atom": -0.586, "band_gap_eV": 2.45, "least_direct_gap_eV": 2.45, "magnetic_order": "none"}, "structure": {"cell": {"a": 5.677, "c": 11.308}, "sites": [["In", "4a", 0, 0, 0], ["Al", "4b", 0, 0, 0.5], ["P", "8d", 0.277, 0.25, 0.125]], "relaxed_in": "r²SCANh", "starting_structure": "a calculated one from the Alexandria database", "before_relaxation": {"space_group": "I-42d", "cell": {"a": 5.725, "c": 11.394}, "sites": [["In", "4a", 0, 0, 0], ["Al", "4b", 0, 0, 0.5], ["P", "8d", 0.2781, 0.25, 0.125]]}}, "notes_on_the_results": {"notes": ["Relaxed InAlP₂: space group I-42d, 8 atoms in the primitive cell, 22.78 Å³ per atom, 3.71 g/cm³", "Neighbours: In has 4 P at 2.55 Å [InP₄ tetrahedron]. Al has 4 P at 2.37 Å [AlP₄ tetrahedron]. P has 2 Al at 2.37 Å and 2 In at 2.55 Å.", "Formation energy: −0.586 eV per atom, from tetragonal In (space group I4/mmm), fcc Al (space group Fm-3m) and black P (space group Cmce; measured enthalpies usually start from red P or else from white P, which lies higher).", "Magnetism: no moments.", "r²SCAN had relaxed the crystal to 22.92 Å³ per atom.", "Band gap (r²SCANh): 2.45 eV, direct, at Γ. On this structure r²SCAN's gap is 1.99 eV, and direct."]}, "run_times": {"this_calculation": ["The learned potential PET-MAD, first guess at the structure, which DFT may not use (8 atoms): 18 s on 4 vCPUs (Intel Xeon).", "r²SCAN single point, 4 runs (8 atoms): from 4 s (32 k-points) to 8 s (75 k-points, spin-polarised) on 4 vCPUs (AMD EPYC), summing to 25 s.", "r²SCAN relaxation (8 atoms, 75 k-points, 4 steps): 9 s on 4 vCPUs (AMD EPYC).", "r²SCANh relaxation (8 atoms, 32 k-points, 4 steps): 26 s on 16 vCPUs (Intel Xeon).", "r²SCAN single point with band energies, 2 runs (8 atoms, 75 k-points): 5 s (bands at 11 k-points) and 7 s (bands at 38 k-points) on 4 vCPUs (AMD EPYC).", "r²SCANh single point with band energies (8 atoms, 75 k-points, bands at 3 k-points): 23 s on 16 vCPUs (Intel Xeon).", "Together these used 17 vCPU-minutes."]}}